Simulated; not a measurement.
{"step": "Cu(cyclo[CH2CH2CHCHCH2CHCHCH])* → Cu* + cyclo[CH2CH2CHCHCH2CHCHCH]*", "face": "η₂-CuAl(001)", "about": "Part of a network of reactions for the thermal atomic layer deposition of CuAl on itself. The slab was cut from the crystal at rev-vdW-DF2's lattice (a = 12.064, b = 4.085, c = 6.914 Å), and is 11.3 Å thick, with its lowest 70% of atoms held and Al and Cu outermost. That cell is monoclinic, with β = 124.9°. In rev-vdW-DF2 it had the lowest surface energy of 43 endings of 6 low-index faces that aren't polar, each in its smallest cell, at chemical potentials midway between those of the film's equilibria with its two neighbouring solids. In rev-vdW-DF2's tests of this slab with Cl, CO and an adatom, a finer k-mesh than the energies' moved an energy of adsorption by up to 0.02 eV (1.6%), a wider cell (where the site was the same) by 0.01 eV (1.1%), and more held layers by 0.05 eV (3.6%), where the percentages are of those energies' mean size. The film is taken to be this form of the crystal, though it may grow in another, or be amorphous.", "method": "Plane-wave PAW DFT in our DFT code. rev-vdW-DF2 made the structures and vibrations, from starts that learned potentials proposed, and r²SCAN+rVV10, optB88-vdW and RPBE are single points on those structures. optB88-vdW is close kin to rev-vdW-DF2, so their agreement shows little, and RPBE has no dispersion, so it binds large fragments too weakly. A star marks what is adsorbed. Each fragment is alone in its cell on a clean face, where a film that grows is crowded and rough. Energies are electronic, with no zero-point energy unless they say so. The slab is Al60Cu55, with its lowest 80 atoms held, in a cell of 1.23 nm² by 30 Å, with a dipole correction. Its k-mesh is 2×2 shifted for structures and 3×3 shifted for energies, which are extrapolated from a Gaussian smearing of 0.2 eV. Each energy had a search for lower electronic states. rev-vdW-DF2's also tested for a magnet, and the other methods have spin only where it found one. Wavenumbers are with the slab held still, so by the reduced mass the stretch of a bond to one of its atoms is too low, by up to about half where that atom is much the lighter. Reactants and products are each at their lowest found, and apart, from runs that aren't among those timed here. Atoms count as bonded within 1.22 times the sum of their covalent radii plus 0.1 Å, and hollows of different stacking aren't told apart.", "search": "The learned potential PET-MAD began 32 scans, and refined the lowest, which it also tried at 24 other places. Another learned potential climbed from 32 copies of the lowest tops. DFT tried 4 of the lowest paths, and a lower one may exist. Moves between sites and conformers are taken to be faster than the step. One calculator jumped between all these structures, which is the likely cause of any warning on its trajectory's energy.", "known_errors": ["Against 15 barriers of small molecules on Ru, Rh, Ir and NiAl, derived from measurements (three are those of functionals that match molecular beams, one of them RPBE), the mean absolute error was 0.41 eV (46% of the mean size) in rev-vdW-DF2, 0.50 (55%) in r²SCAN+rVV10, 0.35 (39%) in optB88-vdW and 0.16 (18%) in RPBE. On average rev-vdW-DF2 put the 7 from the gas 0.56 eV (77%) too low, the 5 splittings on the surface 0.29 eV (31%) too low and the 3 recombinations 0.28 eV (22%) too high. In rev-vdW-DF2, 29 differences between them of over 0.2 eV (0.87 on average) were 58% off, and 86% had the right sign. So rev-vdW-DF2 missed our pass mark (0.2 eV and 25%, with differences under 50% off and 85% right in sign). RPBE met it. Trends between faces are barely tested. No measured case had a halogen, a precursor or a large ligand, or was on Mo or a silicide.", "In all 26 whole reactions that were checked against tabulated enthalpies (of metal halides, carbonyls and RuO₄), all four methods put the way from the gaseous precursor to the film too far uphill, by a mean 1.6 to 1.9 eV a molecule (47% to 57% of the mean size). Their spread doesn't show this error, and how it's shared among the steps is unknown.", "A random 162 steps were searched again on PET-MAD alone, about three times as hard and from another seed. In rev-vdW-DF2 its top was over 0.1 eV lower (about 14% of a typical barrier) in 24, and that much higher in 11. Only 10 of the lower ones were converged saddles that lead to the products, and those were at most 0.5 eV lower.", "As a test of the program alone, VASP made r²SCAN+rVV10 single points on the same structures for 1099 steps of smaller fragments without spin. Its barriers differed from our DFT code's by a mean 0.004 eV (0.6% of their mean size), and by at most 0.03."], "outcome": "The top is a saddle that was converged on DFT's forces, with a negative curvature along its mode. DFT relaxations from its two sides gave the structures before and after it. Those could stop at 0.05 eV/Å, so either may be a shelf and no true minimum.", "top_above_the_reactants_eV": {"rev-vdW-DF2": 0.44, "r²SCAN+rVV10": 0.6, "optB88-vdW": 0.39, "RPBE": 0.38, "range": "0.22 eV, 49% of their mean size (0.21 eV without RPBE)"}, "reaction_energy_eV": {"rev-vdW-DF2": 0.12, "r²SCAN+rVV10": 0.42, "optB88-vdW": 0.02, "RPBE": 0.08, "range": "0.40 eV, 250% of their mean size (0.40 eV without RPBE)", "signs": "too near zero to tell"}, "rates": {"about": "By transition-state theory, at kT/h over the highest in free energy of the top and the two sides, with no tunnelling, diffusion or count of equivalent paths. Where two fragments meet, a constant is per site, and is to be multiplied by both coverages. The adsorbate's atoms vibrate harmonically on a rigid slab, with imaginary modes and those under 50 cm⁻¹ raised to that, which understates the entropy of what is loosely bound.", "°C": [200, 300, 400], "forward": {"rev-vdW-DF2_zero_point_change_to_the_top_eV": -0.02, "rev-vdW-DF2_prefactor_over_the_top_at_300_°C_per_s": "3.3e+12", "log10_rate_constant_per_s": {"rev-vdW-DF2": [8.0, 8.8, 9.4], "r²SCAN+rVV10": [6.3, 7.4, 8.2], "optB88-vdW": [8.5, 9.2, 9.7], "RPBE": [8.6, 9.3, 9.8], "range": [2.3, 1.9, 1.6], "range_without_RPBE": [2.2, 1.8, 1.5]}}, "backward": {"rev-vdW-DF2_zero_point_change_to_the_top_eV": -0.01, "rev-vdW-DF2_prefactor_over_the_top_at_300_°C_per_s": "2.7e+12", "log10_rate_constant_per_s": {"rev-vdW-DF2": [9.1, 9.7, 10.1], "r²SCAN+rVV10": [10.6, 10.9, 11.2], "optB88-vdW": [8.6, 9.3, 9.8], "RPBE": [9.4, 10.0, 10.3], "range": [2.0, 1.6, 1.4], "range_without_RPBE": [2.0, 1.6, 1.4]}}}, "in_rev-vdW-DF2": {"apart": {"Cu(cyclo[CH2CH2CHCHCH2CHCHCH])*": "Cu to 3 Al and 2 Cu; C to 1 Al (×3)", "Cu*": "Cu to 3 Al and 2 Cu", "cyclo[CH2CH2CHCHCH2CHCHCH]*": "C to 1 Al (×3)"}, "along_the_path": {"before": {"eV_against_the_top_on_the_structures_mesh": -0.28, "parting_Cu1–C19_Å": 2.08, "bonded": "Cu to 2 Al and 1 Cu; C to 1 Al (×3)"}, "top": {"eV_against_the_top_on_the_structures_mesh": 0.0, "parting_Cu1–C19_Å": 2.22, "bonded": "Cu to 2 Al and 2 Cu; C to 1 Al (×3)"}, "after": {"eV_against_the_top_on_the_structures_mesh": -0.19, "parting_Cu1–C19_Å": 3.65, "bonded": "Cu to 3 Al and 2 Cu; C to 1 Al (×3)"}}, "at_the_top": {"bonds_to_the_slab_Å": {"Cu1–Cu(s)": [2.36, 2.65], "Cu1–Al(s)": [2.51, 2.63], "C4–Al(s)": [2.1], "C9–Al(s)": [2.07], "C11–Al(s)": [2.03]}, "own_bonds_Å": {"C2–C4": 1.45, "C4–C6": 1.54, "C6–C9": 1.54, "C9–C11": 1.54, "C11–C13": 1.55, "C13–C16": 1.55, "Cu1–C19": 2.22, "C2–C19": 1.39, "C16–C19": 1.52}, "bader_charge_e": -2.05, "bader_charges_e": {"Cu1": -0.21, "C2": -0.05, "C4": -0.5, "C6": 0.06, "C9": -0.56, "C11": -0.58, "C13": 0.04, "C16": 0.06, "C19": -0.14}, "work_function_eV": {"clean": 4.09, "with_it": 3.9}, "d_band_centre_of_the_bonded_atoms_when_clean_eV": -3.68, "largest_move_of_a_slab_atom_Å": 0.67, "wavenumbers_cm-1": "41 74 107 111 131 144 166 187 234 276 297 306 325 365 463 535 563 643 659 691 721 766 789 832 843 910 952 968 977 1007 1038 1053 1099 1137 1187 1203 1227 1229 1244 1268 1314 1327 1334 1346 1373 1411 1428 1444 1493 2820 2840 2863 2883 2886 2906 2909 2920 2930 2961 2989", "structure_Å": "Cu1 0.00 0.00 1.33; C2 -0.30 2.41 2.65; H3 -1.38 2.26 2.50; C4 0.14 3.74 2.30; H5 -0.69 4.43 2.49; C6 1.46 4.33 2.83; H7 1.53 4.08 3.91; H8 1.31 5.43 2.81; C9 2.82 4.06 2.16; H10 3.54 4.64 2.77; C11 3.35 2.62 2.06; H12 4.45 2.72 2.04; C13 3.09 1.56 3.16; H14 3.77 1.77 4.01; H15 3.42 0.59 2.76; C16 1.71 1.33 3.84; H17 1.81 0.38 4.38; H18 1.59 2.10 4.62; C19 0.38 1.28 3.11; H20 -0.30 0.50 3.50; Cu(s) -0.33 -0.55 -1.24; Al(s) 1.89 -0.85 -0.09; Al(s) -1.64 1.32 -0.25; Cu(s) 0.87 1.43 -0.33; Al(s) -0.12 3.73 0.21; Al(s) 3.02 5.05 0.35; Al(s) 3.28 1.75 0.22"}}, "doubts": ["Some of these results are doubtful; see the notes after them."], "notes_on_the_results": {"doubts": ["On a rigid slab the saddle has no imaginary mode, so its lowest one is left out of the rates."]}, "run_times": ["a search for a fragment's poses with the learned potential PET-MAD (135 atoms): 1,720 s on 16 vCPUs (Intel Xeon).", "a search for a step's saddles with the learned potential PET-MAD (135 atoms): 2,367 s on 16 vCPUs (Intel Xeon).", "rev-vdW-DF2 search for a saddle and its ends in our DFT code, with the learned potential PET-MAD choosing the steps, 2 runs (135 atoms): 754 to 1,291 s each on 16 vCPUs (AMD EPYC).", "rev-vdW-DF2 relaxation of a slab in our DFT code (115 atoms): 109 s on 16 vCPUs (Intel Xeon).", "rev-vdW-DF2 single point on a slab in our DFT code, with a search for lower electronic states, 3 runs (115 to 135 atoms): 36 to 1,271 s each on 16 vCPUs (AMD EPYC, Intel Xeon).", "r²SCAN+rVV10 single point on a slab in our DFT code, with a search for lower electronic states, 2 runs (115 to 135 atoms): 228 to 501 s each on 16 vCPUs (AMD EPYC, Intel Xeon).", "optB88-vdW single point on a slab in our DFT code, with a search for lower electronic states, 2 runs (115 to 135 atoms): 84 to 135 s each on 16 vCPUs (AMD EPYC, Intel Xeon).", "RPBE single point on a slab in our DFT code, with a search for lower electronic states, 2 runs (115 to 135 atoms): 85 to 96 s each on 16 vCPUs (AMD EPYC, Intel Xeon).", "searches for saddles and their ends with a learned potential, and not DFT (135 atoms): 11 s on one shared H100.", "rev-vdW-DF2 force constants of an adsorbate by finite differences in our DFT code, 4 runs (135 atoms): 780 to 3,036 s each on 16 vCPUs (AMD EPYC, Intel Xeon)."]}